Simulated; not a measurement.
{"material": "amorphous SiO₂/largely crystalline HfO₂ with an oxide layer of Tb, at 10.9×10¹⁴ cations/cm²", "family": "thinner and thicker dipole layers between amorphous silica and largely crystalline hafnia", "design": {"dopant": "Tb", "codopant": null, "share": 50, "cations": 12}, "added_cations_1e14_per_cm2": {"Tb": 10.88}, "method": "Learned potentials made this structure. NEP89 quenched the two films, and PET-MAD relaxed them, and then, with every mass set to 25 u, melted the middle of the stack at 5000 K, held it at 3200 K for 4.5 ps, cooled it to 1400 K in 9 ps and then to 100 K, and relaxed it. r²SCAN in our DFT code at 500 eV (PAW, Γ point, dipole correction) then relaxed it for up to 12 steps, towards 0.12 eV/Å. Atoms tagged 0 stayed where the potentials put them, and those tagged 2 moved as one body. The undoped stacks' and crystalline oxides' values were calculated beforehand in our DFT code, with the same PAW files. A threshold shift is the vacuum step of a blank, which is the same stack with a layer of HfO₂, less this stack's. The learned potential is poor for open 4f shells, so it melted Y in place of Tb, and only the DFT relaxation tells the two apart. There Tb is trivalent, with its 4f electrons held in the core, so their levels are left out of the gap. The blank's layer has as many cations as this one. What HSE06 adds to the blank is taken from a blank with eight. No cell was tested for whether bonds still join the silica to the hafnia.", "check_against_measurements": "At this dose the method failed its check. With La, Al and Y, mean shifts from the blank were 0.37 V off, where predicting no shift gives 0.29, though the three came out in the measured order. From the stack with no layer, which wasn't the check's zero, they were 0.20 V off. The measured values were interpolated or scaled from other doses, and the other elements and quantities are unchecked at this one. No measured shift was compared for Tb.", "limits": "There is no silicon channel, gate metal or fixed charge, and the layer was put at the interface by hand. The potentials have no explicit long-range electrostatics. PET-MAD's energies favour large dipoles more than r²SCAN's do, so it probably exaggerates differences between layers. The slab's free faces can set its gap. The melt's height is fixed by an assumed volume for each oxide, which the added thickness mostly repeats.", "note": "This is one small glass. Its step scatters from glass to glass by 0.6 to 1.2 V, depending on the layer, so only the mean of many is a prediction. A state's shares are as our DFT code divides it among the atoms, and another division would give other shares.", "caution": "Some of these results are doubtful; see the notes after them.", "zero_of_the_shifts": "The blank only adds HfO₂ to HfO₂, which should shift nothing, yet its vacuum step lies 0.41 ± 0.05 V from that of the stack with no layer, for an unknown cause. So the zero of these shifts is unsure by about that much, and those from the blank were mostly more negative than the measured ones.", "threshold_shift_of_all_cells_V": {"mean": -0.633, "standard_error": 0.089, "cells": 128, "mean_from_the_stack_with_no_layer": -0.223}, "r2SCAN": {"vacuum_step_hafnia_less_silica_eV": -0.209, "slab_gap_eV": 3.845, "highest_filled_state_shares": {"Si": 0.0, "O": 0.95, "Hf": 0.03, "Tb": 0.02}, "lowest_empty_state_shares": {"Si": 0.12, "O": 0.63, "Hf": 0.02, "Tb": 0.23}, "threshold_shift_V": -1.72, "largest_force_left_eV_per_angstrom": 0.113, "dopants": {"Tb": {"effective_coordination_number": 5.02, "oxygen_bond_angstrom": 2.282, "share_of_its_oxygens_on_Si": 0.33, "share_of_its_oxygens_on_Hf": 0.59}}, "Si_O_Si_bridges": 42, "oxygens_on_one_Si": 12, "O_O_bonds": 0}, "structure_from_the_learned_potentials": {"cell_angstrom": [10.5, 10.5, 31.0], "elements": "Si Si O O Si O O Si O Si Si Si O O O O Si Si O O O O Si O O O O O Si O Si O O O O O Si O Si O Si O O O O O O O O O Si O Si Si Si Si O Si O O O O O Si Si O O O O O O Si O Hf O Hf O O O O O O O O O Hf O Hf Hf O O O O O O Hf Hf O Hf Hf O O O O O O Hf Hf O Hf Hf Hf O O Hf O Hf O O Hf O Hf O O Hf Hf O Hf O O O O O O Hf O O O O Hf O Hf O O Tb O O O O O Tb Tb Tb O Tb O O O O O Tb Tb Tb O O Tb O Tb O O O Tb Tb O", "tags": "011000010001101000101101010110100101011010111000000101110001111011010101222121111121211212211212111121122221112122212222222212112221112211221111111111111111111111111111111111", "positions_angstrom": [[4.136, 7.156, 6.617], [7.384, 0.396, 11.823], [7.798, 1.823, 11.132], [8.192, 3.64, 8.936], [0.783, 10.255, 6.269], [3.46, 0.611, 9.301], [5.888, 6.121, 8.836], [3.734, 7.979, 12.073], [10.328, 5.417, 8.214], [1.398, 2.364, 6.763], [1.23, 7.497, 6.188], [9.308, 5.379, 12.362], [7.935, 9.459, 11.181], [1.045, 3.868, 6.339], [2.4, 2.742, 10.002], [9.166, 0.664, 9.134], [3.33, 0.616, 7.694], [4.938, 7.411, 9.233], [7.788, 0.249, 13.427], [4.761, 0.127, 7.155], [4.884, 2.732, 13.473], [0.446, 5.174, 12.129], [5.347, 4.935, 7.814], [2.859, 9.241, 11.732], [4.253, 4.158, 8.723], [9.08, 5.029, 13.929], [7.31, 9.97, 7.37], [1.376, 6.45, 10.094], [9.182, 8.32, 11.243], [4.71, 5.647, 6.498], [8.531, 3.132, 10.456], [0.608, 2.029, 8.144], [0.932, 1.259, 5.634], [1.05, 0.598, 10.436], [3.703, 7.352, 8.176], [3.094, 4.797, 11.158], [5.804, 9.42, 7.439], [4.899, 2.833, 10.856], [6.559, 8.935, 18.144], [8.168, 1.87, 6.989], [0.013, 1.486, 9.532], [9.794, 10.191, 6.866], [10.334, 1.076, 13.684], [5.758, 0.539, 11.927], [2.573, 6.783, 12.497], [0.265, 6.257, 5.745], [1.03, 7.616, 7.818], [5.348, 8.243, 6.37], [2.071, 10.156, 7.288], [5.714, 8.797, 8.942], [7.937, 3.423, 7.362], [10.096, 2.728, 10.465], [8.584, 0.428, 7.613], [2.566, 1.198, 10.483], [3.707, 3.684, 10.154], [1.836, 5.762, 11.46], [6.418, 3.913, 7.185], [10.377, 4.962, 6.652], [2.784, 7.264, 5.76], [4.551, 7.371, 10.797], [10.311, 8.943, 12.162], [8.402, 4.411, 11.435], [7.901, 4.305, 16.948], [0.256, 6.779, 8.983], [4.761, 1.844, 12.176], [8.806, 6.929, 12.13], [2.973, 2.084, 7.064], [9.606, 7.689, 9.762], [0.846, 8.879, 5.418], [5.04, 0.272, 15.0], [8.918, 4.305, 6.407], [9.043, 0.557, 14.522], [3.558, 0.44, 25.518], [10.178, 7.438, 24.054], [6.044, 2.188, 23.754], [0.12, 5.71, 21.057], [6.042, 5.687, 23.761], [4.907, 7.161, 21.938], [7.291, 3.024, 21.099], [6.447, 5.332, 19.261], [4.764, 4.138, 21.932], [0.014, 3.546, 16.881], [0.793, 9.186, 23.762], [3.766, 5.946, 19.442], [0.79, 5.689, 23.768], [3.465, 7.705, 18.551], [8.742, 5.777, 20.485], [2.265, 2.189, 25.146], [5.33, 1.032, 16.764], [8.806, 3.937, 25.523], [8.767, 2.193, 23.559], [6.907, 1.789, 18.263], [10.155, 0.403, 21.973], [3.52, 2.195, 23.562], [9.999, 7.495, 21.996], [10.178, 3.938, 24.051], [3.28, 2.412, 21.403], [1.792, 8.985, 18.606], [1.19, 5.268, 17.237], [9.166, 2.174, 21.333], [6.043, 9.187, 23.759], [3.625, 0.749, 17.564], [10.112, 3.905, 21.941], [3.518, 9.186, 23.566], [3.556, 3.937, 25.521], [8.764, 5.687, 23.566], [2.264, 5.687, 25.151], [5.415, 9.075, 21.271], [5.059, 0.546, 21.787], [1.674, 9.388, 20.577], [2.264, 9.186, 25.15], [8.816, 2.415, 17.557], [8.807, 0.44, 25.513], [8.805, 7.438, 25.524], [7.513, 9.186, 25.147], [1.84, 7.052, 21.142], [10.181, 0.438, 24.046], [6.365, 3.936, 25.572], [3.515, 5.687, 23.564], [7.515, 2.189, 25.143], [3.555, 7.437, 25.519], [4.931, 0.438, 24.048], [6.368, 0.44, 25.572], [1.115, 3.936, 25.578], [3.369, 5.776, 21.431], [7.513, 5.686, 25.149], [5.3, 7.924, 17.853], [6.33, 1.501, 20.211], [1.118, 0.439, 25.572], [1.115, 7.44, 25.582], [6.365, 7.438, 25.575], [7.844, 0.455, 21.025], [2.574, 6.802, 17.006], [10.22, 0.784, 17.483], [4.927, 3.937, 24.047], [8.767, 9.184, 23.564], [9.481, 2.565, 19.417], [3.667, 8.827, 20.292], [0.793, 2.19, 23.759], [4.928, 7.436, 24.048], [10.214, 9.202, 19.934], [8.892, 9.181, 21.456], [7.189, 8.167, 21.231], [2.213, 4.093, 21.194], [6.874, 5.082, 15.161], [2.197, 0.824, 20.762], [4.529, 2.502, 19.829], [3.189, 1.254, 11.994], [1.303, 8.368, 14.579], [10.107, 6.866, 16.758], [2.97, 6.86, 14.833], [0.14, 3.196, 14.728], [9.68, 7.476, 14.735], [6.646, 9.859, 16.812], [6.302, 9.124, 14.642], [8.67, 1.856, 15.445], [4.712, 5.461, 15.138], [8.005, 8.219, 18.325], [4.57, 8.067, 13.472], [5.214, 3.035, 16.475], [8.431, 5.949, 18.38], [6.855, 5.381, 21.374], [10.124, 9.121, 17.748], [1.644, 5.011, 15.075], [6.037, 9.876, 19.411], [4.832, 4.182, 18.392], [0.37, 5.586, 19.047], [1.752, 1.805, 17.487], [9.142, 9.602, 15.254], [2.672, 3.903, 17.57], [1.904, 2.12, 15.326], [1.394, 9.972, 13.153], [3.622, 3.52, 15.084], [7.423, 7.157, 15.03]]}, "structure_after_r2SCAN": {"cell_angstrom": [10.5, 10.5, 31.0], "elements": "Si Si O O Si O O Si O Si Si Si O O O O Si Si O O O O Si O O O O O Si O Si O O O O O Si O Si O Si O O O O O O O O O Si O Si Si Si Si O Si O O O O O Si Si O O O O O O Si O Hf O Hf O O O O O O O O O Hf O Hf Hf O O O O O O Hf Hf O Hf Hf O O O O O O Hf Hf O Hf Hf Hf O O Hf O Hf O O Hf O Hf O O Hf Hf O Hf O O O O O O Hf O O O O Hf O Hf O O Tb O O O O O Tb Tb Tb O Tb O O O O O Tb Tb Tb O O Tb O Tb O O O Tb Tb O", "tags": "011000010001101000101101010110100101011010111000000101110001111011010101222121111121211212211212111121122221112122212222222212112221112211221111111111111111111111111111111111", "positions_angstrom": [[4.136, 7.156, 6.617], [7.378, 0.395, 11.758], [7.791, 1.829, 11.095], [8.192, 3.64, 8.936], [0.783, 10.255, 6.269], [3.46, 0.611, 9.301], [5.888, 6.121, 8.836], [3.641, 8.089, 11.96], [10.328, 5.417, 8.214], [1.398, 2.364, 6.763], [1.23, 7.497, 6.188], [9.289, 5.399, 12.287], [7.944, 9.467, 11.11], [1.045, 3.868, 6.339], [2.4, 2.719, 10.018], [9.166, 0.664, 9.134], [3.33, 0.616, 7.694], [4.938, 7.411, 9.233], [7.78, 0.244, 13.347], [4.761, 0.127, 7.155], [5.008, 2.847, 13.356], [0.426, 5.188, 12.056], [5.347, 4.935, 7.814], [2.765, 9.334, 11.55], [4.253, 4.158, 8.723], [9.076, 5.064, 13.842], [7.31, 9.97, 7.37], [1.413, 6.418, 10.031], [9.196, 8.351, 11.224], [4.71, 5.647, 6.498], [8.528, 3.132, 10.443], [0.608, 2.029, 8.144], [0.932, 1.259, 5.634], [1.043, 0.607, 10.444], [3.703, 7.352, 8.176], [3.092, 4.781, 11.18], [5.804, 9.42, 7.439], [4.913, 2.807, 10.786], [6.626, 9.114, 17.875], [8.168, 1.87, 6.989], [0.017, 1.49, 9.536], [9.794, 10.191, 6.866], [10.279, 1.175, 13.521], [5.756, 0.526, 11.839], [2.505, 6.883, 12.398], [0.265, 6.257, 5.745], [1.03, 7.616, 7.818], [5.348, 8.243, 6.37], [2.071, 10.156, 7.288], [5.714, 8.797, 8.942], [7.937, 3.423, 7.362], [10.096, 2.742, 10.455], [8.584, 0.428, 7.613], [2.58, 1.163, 10.508], [3.701, 3.67, 10.154], [1.836, 5.77, 11.423], [6.418, 3.913, 7.185], [10.377, 4.962, 6.652], [2.784, 7.264, 5.76], [4.516, 7.39, 10.774], [10.278, 8.938, 12.224], [8.374, 4.426, 11.387], [8.058, 4.412, 16.771], [0.256, 6.779, 8.983], [4.81, 1.861, 12.146], [8.786, 6.941, 12.048], [2.973, 2.084, 7.064], [9.645, 7.721, 9.749], [0.846, 8.879, 5.418], [5.102, 0.432, 14.752], [8.918, 4.305, 6.407], [9.033, 0.636, 14.412], [3.644, 0.633, 25.238], [10.263, 7.631, 23.774], [6.13, 2.382, 23.474], [0.22, 5.881, 20.81], [6.127, 5.881, 23.482], [4.988, 7.349, 21.658], [7.393, 3.208, 20.79], [6.55, 5.56, 18.982], [4.852, 4.331, 21.657], [0.137, 3.629, 16.654], [0.878, 9.38, 23.482], [3.919, 6.116, 19.196], [0.876, 5.882, 23.488], [3.534, 7.878, 18.351], [8.858, 5.995, 20.23], [2.35, 2.382, 24.866], [5.541, 1.284, 16.442], [8.892, 4.13, 25.243], [8.853, 2.387, 23.279], [7.012, 1.94, 18.033], [10.281, 0.564, 21.675], [3.606, 2.388, 23.282], [10.127, 7.704, 21.718], [10.263, 4.131, 23.771], [3.373, 2.62, 21.141], [1.915, 9.268, 18.296], [1.234, 5.39, 17.012], [9.25, 2.345, 21.08], [6.128, 9.38, 23.479], [3.858, 1.126, 17.281], [10.19, 4.079, 21.67], [3.604, 9.379, 23.286], [3.641, 4.131, 25.241], [8.85, 5.88, 23.286], [2.349, 5.88, 24.871], [5.502, 9.262, 21.02], [5.129, 0.738, 21.525], [1.734, 9.656, 20.263], [2.349, 9.38, 24.87], [8.913, 2.554, 17.356], [8.892, 0.634, 25.233], [8.89, 7.631, 25.244], [7.598, 9.38, 24.867], [1.944, 7.223, 20.778], [10.266, 0.632, 23.766], [6.451, 4.13, 25.292], [3.601, 5.88, 23.284], [7.6, 2.382, 24.863], [3.641, 7.63, 25.239], [5.016, 0.632, 23.768], [6.453, 0.633, 25.292], [1.201, 4.13, 25.298], [3.456, 5.955, 21.163], [7.598, 5.88, 24.869], [5.32, 8.162, 17.533], [6.414, 1.675, 19.97], [1.203, 0.632, 25.292], [1.2, 7.633, 25.302], [6.45, 7.632, 25.295], [7.917, 0.626, 20.822], [2.595, 6.935, 16.867], [10.308, 0.926, 17.181], [5.012, 4.131, 23.767], [8.852, 9.377, 23.284], [9.649, 2.664, 19.18], [3.735, 9.045, 20.05], [0.878, 2.383, 23.479], [5.013, 7.629, 23.768], [10.291, 9.374, 19.622], [8.985, 9.348, 21.167], [7.276, 8.32, 20.976], [2.289, 4.283, 20.94], [6.893, 5.078, 15.014], [2.281, 1.083, 20.386], [4.64, 2.703, 19.595], [3.224, 1.286, 12.011], [1.346, 8.56, 14.562], [10.211, 6.92, 16.508], [2.998, 6.987, 14.718], [0.201, 3.288, 14.516], [9.687, 7.575, 14.51], [6.745, 10.053, 16.556], [6.267, 9.162, 14.492], [8.606, 1.946, 15.282], [4.74, 5.627, 14.942], [8.064, 8.387, 18.032], [4.477, 8.236, 13.342], [5.486, 3.317, 16.156], [8.531, 6.143, 18.118], [6.942, 5.642, 21.116], [10.249, 9.268, 17.419], [1.702, 5.12, 14.841], [6.135, 10.021, 19.165], [4.951, 4.346, 18.154], [0.471, 5.678, 18.816], [1.843, 1.928, 17.285], [9.236, 9.699, 15.141], [2.805, 4.036, 17.242], [1.963, 2.171, 15.069], [1.417, 10.134, 13.159], [3.662, 3.667, 14.939], [7.471, 7.228, 14.899]]}, "notes_on_the_results": {"known_limit": "Where our DFT code holds a lanthanide's 4f shell in the core, it uses pslibrary's PAW files with an added f projector. That projector was set by agreement with VASP, so a repeat in VASP isn't wholly independent. "}, "run_times": ["melt and quench of 2 cells with the learned potential PET-MAD, 64 runs (174 atoms): 2,714 to 5,619 s each on 4 vCPUs (AMD EPYC, Intel Xeon).", "r²SCAN relaxation in our DFT code, 128 runs (174 atoms): 144 to 793 s each on 16 vCPUs (AMD EPYC, Intel Xeon).", "HSE06 single point in our DFT code, 4 runs (174 atoms): 538 to 1,112 s each on 16 vCPUs (AMD EPYC, Intel Xeon)."]}